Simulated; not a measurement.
{"formula": "Ba4Hf3S10", "space_group": "I4/mmm", "property": "relaxed structure and formation energy", "method": {"name": "r²SCAN+rVV10", "program": "dft", "known_error": "On compounds with a large volume per atom in our tests, it missed measured formation enthalpies by 0.06 eV per atom and volumes by 1.7% on average. Its competing phases and elements may have used one too. Put on one zero, their energies agreed within 0.13 meV per atom in nine of ten, but about one magnetic run in fifty ended in another state."}, "notes": ["A learned potential took the relaxation's first steps, and DFT finished it. No distortion of lower symmetry was looked for, except any that an order of spins or orbitals brings, so the crystal may be unstable against one.", "The values with spin–orbit coupling rest on a further run, with no atom moved. All the others leave it out.", "The hull is built from a list of measured and predicted phases of these elements, in the same method. Most of those were relaxed by a learned potential and then loosely by DFT, which in a few left the potential's cell as it was.", "In our tests the cohesive energies of 22 transition metals missed by 0.4 eV per atom on average, and a compound carries its elements' errors in proportion.", "A label such as Ba1 counts that element's sites, in the structure's order.", "The formation energy is relative to bcc Ba, hcp Hf and orthorhombic S₈.", "Our list of phases has no other structure of this formula, so none was compared."], "caution": "Some of these results are doubtful; see the notes after them.", "structure": {"cell": {"a": 4.962, "c": 35.46}, "sites": [["Ba", "4e", 0, 0, 0.2999], ["Ba", "4e", 0, 0, 0.4322], ["Hf", "2a", 0, 0, 0], ["Hf", "4e", 0, 0, 0.1425], ["S", "4c", 0, 0.5, 0], ["S", "4e", 0, 0, 0.0703], ["S", "4e", 0, 0, 0.2125], ["S", "8g", 0, 0.5, 0.1389]], "relaxed_in": "r²SCAN+rVV10", "before_relaxation": {"source": "a calculated one from the Materials Project", "space_group": "I4/mmm", "cell": {"a": 5.002, "c": 35.778}, "sites": [["Ba", "4e", 0, 0, 0.2997], ["Ba", "4e", 0, 0, 0.4315], ["Hf", "2a", 0, 0, 0], ["Hf", "4e", 0, 0, 0.1425], ["S", "4c", 0, 0.5, 0], ["S", "4e", 0, 0, 0.0705], ["S", "4e", 0, 0, 0.2122], ["S", "8g", 0, 0.5, 0.1393]]}}, "values": {"formation_energy_eV_per_atom": -2.194, "energy_above_hull_meV_per_atom": 10, "cohesive_energy_eV_per_atom": 5.71, "band_gap_eV": 0.96, "gap_is_direct": false, "least_direct_gap_eV": 1.3, "density_g_per_cm3": 5.35, "volume_Å3_per_atom": 25.68, "magnetic_order": "none", "formation_energy_with_spin_orbit_eV_per_atom": -2.193, "band_gap_with_spin_orbit_eV": 0.94, "least_direct_gap_with_spin_orbit_eV": 1.21, "dimensions_of_bonding": 3, "is_polar": false, "nearest_neighbours_Å": {"Hf–S": 2.48, "Ba–S": 3.1}, "neighbours": {"Ba1": "9 S (1 at 3.10, 4 at 3.30 and 4 at 3.54 Å)", "Ba2": "12 S (4 at 3.46, 4 at 3.51 and 4 at 3.54 Å) [BaS₁₂ cuboctahedron]", "Hf1 and Hf2": "6 S at 2.48 to 2.56 Å [HfS₆ octahedron]", "S1, S2 and S4": "2 Hf at 2.48 to 2.56 Å (174 to 180° apart) and 4 Ba at 3.30 to 3.54 Å", "S3": "1 Hf at 2.48 Å and 5 Ba (1 at 3.10 and 4 at 3.54 Å)"}, "lowest_mixture_of_other_formulas": [{"formula": "BaHfS3", "space_group": "Pnma", "share_of_atoms": 0.784, "formation_energy_eV_per_atom": -2.164, "structure_is_from": "the Materials Project"}, {"formula": "Ba4HfS6", "space_group": "R-3c", "share_of_atoms": 0.216, "formation_energy_eV_per_atom": -2.35, "structure_is_by_analogy": true}], "energy_above_that_mixture_meV_per_atom": 10}, "notes_on_the_results": {"notes": ["Through its 9 S, Ba1 shares faces with 5 Ba and 4 Hf, edges with 4 Ba, and corners with 8 Ba and 1 Hf. Through its 12 S, Ba2 shares faces with 6 Ba and 8 Hf, and corners with 12 Ba. Through its 6 S, Hf1 shares faces with 8 Ba, and corners with 6 Hf (Hf–S–Hf 180°). Through its 6 S, Hf2 shares faces with 8 Ba, and corners with 1 Ba and 5 Hf (Hf–S–Hf 174 to 180°).", "The relaxed crystal is itself among the listed phases, one from the Materials Project, and the Materials Project or the COD lists a sample in its space group.", "No moments survive from a start with parallel spins.", "The band gap is indirect, from the zone-boundary point k = (0.5, 0.5, 0) to Γ. The least direct gap lies at Γ. Here k is in the reciprocal axes of the conventional cell.", "At its size, the gap in r²SCAN+rVV10 is typically 20 to 40% too narrow, by our tests, and can be under half the real one."]}, "run_times": {"relaxation_and_ground_state": ["r²SCAN+rVV10 single point, 3 runs (17 atoms): from 11 s (25 k-points) to 22 s (128 k-points) on 4 vCPUs, summing to 48 s.", "r²SCAN+rVV10 relaxation (17 atoms, 25 k-points, 6 steps): 7 s on 16 vCPUs (AMD EPYC).", "r²SCAN+rVV10 single point with band energies (17 atoms, 49 k-points, bands at 44 k-points): 10 s on 16 vCPUs (AMD EPYC).", "r²SCAN+rVV10 single point with band energies (17 atoms, 49 k-points, bands at 7 k-points): 16 s on 4 vCPUs (AMD EPYC).", "r²SCAN+rVV10+SOC single point with band energies (17 atoms, 25 k-points, bands at 10 k-points): 17 s on 16 vCPUs (AMD EPYC).", "Together these used 13 vCPU-minutes."]}}